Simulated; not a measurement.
{"formula": "CaZnSi2O6", "space_group": "C2/c", "property": "point defect", "of": {"defect": "Ca on Zn's site"}, "method": {"name": "r²SCAN supercell at one k-point, searched from several starting structures in PBEsol, relaxed in VASP, given its energies by single points in our DFT code, corrected for its size, and set against HSE06's band edges", "program": "VASP 6.6.1 for the supercells' structures, with our DFT code for their energies, our DFT code for the band edges and the permittivity, and pydefect 0.10.1 for the correction", "known_error": "This sort of defect wasn't checked systematically, but donors' levels deeper than 0.1 eV were 0.4 eV from measured ones on average, and anion vacancies' 0.6 eV; formation energies were 0.5 eV off for Schottky and Frenkel pairs, nearly all in halides, and a like calculation of neutral oxygen vacancies was 0.8 eV off. All those tests but the oxygen vacancies' had VASP's energies for the supercells, and not our DFT code's. The cells weren't relaxed again in our DFT code, which would usually change the energies only slightly."}, "notes": ["Charges from +2 to −2 were calculated, in a supercell of 80 atoms whose images lie 9.8 Å apart. There, at one mean-value k-point, away from Γ, VASP relaxed 17 defect structures with PBEsol, and then, with r²SCAN, the best at each charge that the defect held. A relaxation stops, often at its first step in the second functional, once it is predicted to gain under 4 meV more in the first or 8 meV in the second, and that gain is counted. One that runs out of steps may have up to 50 meV left. The size correction (after Kumagai and Oba) uses a static permittivity of 8.1 to 10.8 by axis.", "O₂ is taken as no richer than at 1000 K and 1 bar, and all else is at 0 K.", "An electron that might trap itself beside it wasn't sought. Only the nearest neighbours are listed, so longer bonds may be left out. HSE06 often makes so wide a gap too narrow, by a few tenths of an eV or, in the widest, by over 2 eV, so levels may lie further from one edge or both than is given, and one just inside the true gap may be missed. The edges' error also passes into the formation energies of charged states, and of those with a shallow or localised carrier.", "The remaining notes are on the crystal's structure and ground state.", "The gap in r²SCAN is typically 20 to 30% too narrow, by our tests."], "caution": "Some of these results are doubtful; see the notes after them.", "structure": {"cell": {"a": 9.815, "b": 8.95, "c": 5.256, "beta": 105.93}, "sites": [["Ca", "4e", 0, 0.2009, 0.25], ["Zn", "4e", 0, 0.5943, 0.25], ["Si", "8f", 0.2136, 0.0927, 0.7699], ["O", "8f", 0.1164, 0.4111, 0.1439], ["O", "8f", 0.1396, 0.2492, 0.6775], ["O", "8f", 0.1499, 0.0186, 0.005]], "relaxed_in": "r²SCAN", "starting_structure": "a measured one from the Crystallography Open Database"}, "values": {"host_band_gap_eV": 6.17, "stable_charges": [0], "transition_levels": [], "formation_energy_with_fermi_level_at_valence_band_top_eV": {"0": 0.64}, "formation_energy_with_fermi_level_in_mid_gap_eV": 0.64, "growth_for_these_energies": {"favours_the_defect": "most", "chemical_potentials_from_elements_at_0_K_eV": {"Ca": -6.22, "Zn": -2.29}, "in_equilibrium_with": ["the phases into which the crystal would decompose, in its place", "solid SiO₂ from the Materials Project", "solid CaSiO₃ from the Materials Project", "solid Zn₂SiO₄ from the Materials Project"]}}, "ground_state": {"method": "r²SCAN", "program": "our DFT code", "energy_above_hull_meV_per_atom": 10, "magnetic_order": "none"}, "notes_on_the_results": {"notes": ["Aligned by the mean electrostatic potential, HSE06's valence-band top lies 0.92 eV below r²SCAN's, and its conduction-band bottom 0.29 eV above r²SCAN's, whose gap is 4.97 eV with the supercell's settings. Unless it is said below, a deep level stays put while those edges move, so its depth changes by that edge's shift.", "The formation energies and levels are from single points in our DFT code with r²SCAN, at the same k-point, on the structures that VASP relaxed: the perfect cell's and the defect's at a charge of 0, and also as the trapped hole distorts it. The elements' energies are our DFT code's too, as the chemical potentials are. The structures, the spins, the orbitals that decide which states count and the relaxation that follows a capture are VASP's. So are r²SCAN's own gap and band edges above, and the energy by which the perfect crystal traps a carrier, which therefore compares only roughly with the energies here. Any other structure's energy is VASP's, plus the two codes' difference at the nearest of those charges.", "At a charge of 0, it has 6 O at 2.22 to 2.28 Å, where Zn had 6 O at 2.07 to 2.16 Å. At a charge of +1 the defect has the localised hole. 65% of its orbital is on one O, with 12% on another O and 7% on one Zn nearby. The first O's bond to Si, of 1.59 Å, lengthens by 0.08 Å, its bond to Zn, of 2.06 Å, lengthens by 0.13 Å, and its bond to Ca, of 2.31 Å, lengthens by 0.18 Å.", "These energies put the crystal 10 meV per atom above its competing phases of other formulas, which is within the functional's error, so it is taken as level with them, which narrows the chemical potentials' range or fixes them.", "The following capture's numbers are only for information, and aren't settled, since the energy of one of its two charges isn't. At a charge of +1 the defect can capture an electron from the conduction-band bottom, which frees 5.57 eV. The atoms then move, by 2.1 amu^½ Å in mass-weighted distance, and give 1.17 eV to phonons, so the emission peaks at 4.40 eV. Of that relaxation, 0.42 eV is the correction for the cell's size, mostly for the ions' polarisation beyond it. The motion and its forces are only those within the cell. By the forces that set off that motion, the phonons' mean energy is 80 meV, and so the Huang–Rhys factor is 15. That makes the band 0.72 eV wide at half its height in the cold, and 0.76 eV at 300 K. The two states' parabolas cross 4.1 eV up, which is the classical barrier to capture without light. Any error in HSE06's gap passes into these energies.", "A hole traps itself beside it by 0.61 eV, and in the perfect crystal by 0.58 eV, both by VASP, so the defect hardly binds it, and the energy and levels at a charge of +1 aren't counted.", "These numbers aren't settled, and are only for information. With the Fermi level at the valence-band top, the formation energy came out at 0.03 eV at a charge of +1. A localised carrier's energy is from an orbital of the distorted cell without it, and moves with its band edge from r²SCAN to HSE06. Counted from the valence-band top, the runs put the level (+1/0) at 0.60 eV."]}, "run_times": {"this_property": ["Our DFT code, r²SCAN single point, 4 runs: from 12 s (20 atoms, 45 k-points) to 26 s (80 atoms, 1 k-point) on 4 vCPUs, summing to 84 s.", "Our DFT code, HSE06 single point with band energies (20 atoms, 30 k-points, bands at 2 k-points): 49 s on 16 vCPUs (AMD EPYC).", "Our DFT code, r²SCAN single point with band energies, 2 runs (20 atoms, 90 k-points): 28 s (bands at 14 k-points) and 29 s (bands at 4 k-points) on 4 vCPUs.", "Our DFT code, r²SCAN DFPT Γ-point phonons, permittivity and Born charges with their ground state (20 atoms, 45 k-points, further k-points of its own for the field's response): 28 s on 16 vCPUs (AMD EPYC).", "pydefect, finite-size charge corrections, 22 runs: 2 to 5 s each on 4 vCPUs (AMD EPYC), summing to 72 s.", "Its runs, timed or not, include those on the perfect crystal, and any on an element, but not those behind its hull of competing phases."]}}